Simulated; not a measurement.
{"formula": "CrRh2", "space_group": "I4/mmm", "property": "orbital make-up of the electronic states", "method": {"name": "r²SCAN, with Löwdin's projections of the states", "program": "our DFT code", "known_error": "In our tests on 61 crystals, our DFT code and VASP agreed within 0.05 eV on a centre and 1 point on a share nine times in ten, but another choice of orbitals often changes a share by 10 to 60% of itself, and typically moves a centre by 0.1 eV, or by 0.3 for an early metal's d and 0.7 for a metal's p."}, "notes": ["Our DFT code projects the states on free atoms' orbitals, made orthogonal by Löwdin's method, and our own script averages over energy, so counts and shares are approximate.", "A shell's centre is the mean energy of the middle 80% of its filled states, over all its element's atoms, and its marks are the means around their 10% and 90% points. Its count includes its share of the bonds, so a formally empty shell has one too.", "Energies are from the Fermi level, and states are counted down to −12 eV, or −17 for Cr 3d. A shell may have gaps between its marks, so its centre is a mean and needn't be a level. Weight in a distant band can pull a mark far out, and the centre too.", "Densities of states are of both spins, and are converged to about 5%, except beside narrow peaks and in dips. Those at the Fermi level are averaged over about 0.1 eV, so beside a steep edge they take in its tail.", "The rest of the states lies in shells that aren't named, such as most elements' outer s, or in no orbital, as between the atoms. Most metals' empty p shells aren't projected on, so their neighbours' counts and shares take in part of that weight.", "The remaining notes are on the crystal's structure and ground state.", "r²SCAN puts the magnetic metals Cr, Fe and Co too low in energy beside many of their compounds, so one that has been made can seem unstable, most of all where that element is among its competing phases.", "r²SCAN can give a metal moments that are too large, or that the real one lacks, and can choose the wrong order.", "r²SCAN's large moments on Cr made several metals' volumes over 5% too large in our tests."], "structure": {"cell": {"a": 2.678, "c": 11.309}, "sites": [["Cr", "2a", 0, 0, 0], ["Rh", "4e", 0, 0, 0.3369]], "relaxed_in": "r²SCAN", "starting_structure": "a calculated one from the Alexandria database"}, "values": {"filled_shells": {"Cr 3d": {"electrons_per_atom": 4.9, "centre_eV": -2.06, "lower_mark_eV": -4.4, "upper_mark_eV": -0.5}, "Rh 4d": {"electrons_per_atom": 8.2, "centre_eV": -2.85, "lower_mark_eV": -5.0, "upper_mark_eV": -0.6}}, "states_at_the_fermi_level_per_eV_per_atom": 0.99, "mean_states_per_eV_per_atom_in_ranges_from_the_fermi_level": {"−1.5 to 0 eV": 1.46, "−0.3 to 0 eV": 1.13, "0 to 0.3 eV": 0.9, "0 to 1.5 eV": 0.77}, "shares_at_the_fermi_level_percent": {"Rh 4d": 67, "Cr 3d": 23, "the rest": 10}, "states_at_the_fermi_level_per_eV_per_atom_of_its_element": {"Cr 3d": 0.69, "Rh 4d": 1.0}}, "ground_state": {"method": "r²SCAN", "program": "our DFT code", "energy_above_hull_meV_per_atom": 38, "magnetic_order": "antiferromagnetic"}, "notes_on_the_results": {"notes": ["Within 1.5 eV of the Fermi level the density of states, per eV and atom and averaged over about 0.1 eV, is highest (1.78) at −0.80 eV. Within 1.5 eV of the Fermi level it is lowest (0.61) at the upper end of that range."]}, "run_times": {"this_property": ["Our DFT code, r²SCAN single point with density of states (6 atoms, 900 k-points, 5,508-point k-mesh for the density of states, spin-polarised): 27 s on 16 vCPUs (Intel Xeon)."]}}